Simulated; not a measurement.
{"formula": "Pb2ZrTiO6", "space_group": "P4mm", "property": "Seebeck coefficient against doping and temperature", "of": {"carriers": "electrons"}, "method": {"name": "Boltzmann equation at a constant relaxation time, on HSE06's bands with spin–orbit coupling, as our own script fitted them to its levels and r²SCAN's", "program": "The DFT code and BoltzTraP2 26.3.1"}, "notes": ["BoltzTraP2 interpolated the bands from 631 k-points that symmetry leaves distinct, and misses further points near the edges by about 6 meV.", "Each mass is that of one parabolic band with as many electrons and the same conductivity or Seebeck coefficient.", "The values without an axis are for grains of all orientations side by side.", "While one sign of carrier conducts, the coefficient depends on how the relaxation time changes with energy, and not on its length. The second set of values has scattering in proportion to the density of states, which in doped crystals missed measurements by more, nearly always falling short, and sometimes had the wrong sign.", "Doping only moves the Fermi level in the static crystal's bands, which is crude at 10²¹ per cm³. Phonon drag and polarons are left out, and whether the crystal can be so doped or so heated isn't calculated.", "The remaining notes are on the crystal's structure and ground state.", "The gap in r²SCAN is typically 20 to 30% too narrow, by our tests.", "With spin–orbit coupling a gap in r²SCAN is usually too narrow, so it needn't be nearer the real one than the gap without."], "caution": "Some of these results are doubtful; see the notes after them.", "structure": {"cell": {"a": 5.646, "c": 4.325}, "sites": [["Pb", "2c", 0.5, 0, 0], ["Zr", "1a", 0, 0, 0.4383], ["Ti", "1b", 0.5, 0.5, 0.4484], ["O", "1a", 0, 0, 0.8945], ["O", "1b", 0.5, 0.5, 0.8512], ["O", "4d", 0.2583, 0.2583, 0.3533]], "relaxed_in": "r²SCAN", "starting_structure": "a calculated one from the Materials Project"}, "values": {"seebeck_coefficient_microvolt_per_K": null}, "ground_state": {"method": "r²SCAN", "program": "dft", "energy_above_hull_meV_per_atom": 21, "magnetic_order": "none"}, "notes_on_the_results": {"notes": ["The fit to HSE06's levels misses by more than our check allows. So the figures are only a guide, and aren't counted as this crystal's values.", "The bands are r²SCAN's, corrected by a fit to HSE06's own levels at 87 k-points. Near the edges the fit misses a point that is left out of it by about 41 meV, on average.", "The bands have a gap of 3.19 eV, against a gap of 2.63 eV in r²SCAN with spin–orbit coupling.", "Within 0.3 eV of their bottom, the conduction bands have minima at Z (one valley). Near the conduction band's bottom the fit misses one of HSE06's own levels by 160 meV, so a valley there may be only the fit's, and the electrons' masses and coefficients may be well off. Valleys with a barrier of under 15 meV between them count as one.", "A null Seebeck coefficient at one doping is where the Fermi level would lie over 0.5 eV beyond the gap, which wasn't calculated.", "The highest power factor is sought among the dopings of 10¹⁷ to 10²¹ per cm³ that give the coefficient the carriers' own sign, and leave the Fermi level within 0.5 eV of the gap. At 600 and 900 K it is still rising at one of those limits. At 600 and 900 K its coefficient is under 100 μV/K in size, so the carriers' own conduction of heat would leave a poor thermoelectric.", "The remaining notes are on the crystal's structure and ground state.", "The crystal's relaxation began in space group P1 with 10 atoms in the primitive cell, and ended within 0.03 Å of the higher symmetry of space group P4mm."], "on_the_method": {"known_error": "In our only tests with gaps over 1 eV in r²SCAN, on three oxides and TiCoSb, whose gaps reach 2.2 eV, it fell short of all 14 measured coefficients, typically by a third."}}, "run_times": {"this_property": ["r²SCAN+SOC single point with band energies, 9 runs (10 atoms, 64 k-points): from 15 s (bands at 19 k-points) to 34 s (bands at 141 k-points) on 16 vCPUs (AMD EPYC), summing to 4.2 min.", "Gaussian-process model of a hybrid's correction to the bands, 5 runs: 3 to 4 s each on 4 vCPUs (AMD EPYC), summing to 16 s.", "HSE06+SOC single point with band energies, 4 runs (10 atoms, 36 k-points, light settings): from 2.3 min (bands at 20 k-points) to 2.5 min (bands at 16 k-points) on 16 vCPUs (AMD EPYC), summing to 9.7 min.", "BoltzTraP2, band interpolation and Boltzmann transport (10 atoms, 12 bands, 631 irreducible k-points): 13 s on 4 vCPUs (AMD EPYC).", "BoltzTraP2, band interpolation and search for valleys (10 atoms, 12 bands, 631 irreducible k-points): 7 s on 4 vCPUs (AMD EPYC).", "Together these used 3.8 vCPU-hours."]}}